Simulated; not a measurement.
{"formula": "TiV(PO4)3", "space_group": "R3c", "property": "band gap", "method": {"name": "HSE06, without phonons or spin–orbit coupling, but for the values that name the coupling", "program": "dft", "known_error": "In our tests on 25 oxides of early transition metals to which it gave 2 to 4 eV, HSE06 missed the measured gap, mostly an edge of absorption, by 0.4 eV on average, and was usually too wide."}, "notes": ["Coordinates of k are in the reciprocal axes of the conventional cell."], "values": {"band_gap_eV": 2.62, "gap_type": "indirect, but nearly direct", "valence_top_at": "Γ", "conduction_bottom_at": "zone-boundary point k = (0, 0.5, 1)", "least_direct_gap_eV": 2.65, "least_direct_gap_at": "Γ", "band_gap_with_spin_orbit_eV": 2.62}, "structure": {"cell": {"a": 8.473, "c": 21.513}, "sites": [["Ti", "6a", 0, 0, 0.0005], ["V", "6a", 0, 0, 0.2225], ["P", "18b", 0.0567, 0.3834, 0.2784], ["O", "18b", 0.0215, 0.1936, 0.5539], ["O", "18b", 0.0417, 0.1936, 0.2698], ["O", "18b", 0.1538, 0.4681, 0.6194], ["O", "18b", 0.1751, 0.4681, 0.3362]], "relaxed_in": "r²SCAN", "starting_structure": "a calculated one from the Materials Project"}, "ground_state": {"method": "r²SCAN", "program": "dft", "energy_above_hull_meV_per_atom": 34, "band_gap_eV": 1.64, "magnetic_order": "none"}, "notes_on_the_results": {"notes": ["Spin–orbit coupling doesn't change the gap in r²SCAN on this structure, and so is taken not to change HSE06's."]}, "run_times": {"this_property": ["HSE06 single point with band energies (34 atoms, 3×3×3 k-mesh, bands at 4 k-points): 91 s on 16 vCPUs (AMD EPYC).", "r²SCAN+SOC single point with band energies (34 atoms, 3×3×3 k-mesh, with a search for the band edges over many further k-points): 75 s on 16 vCPUs (AMD EPYC).", "Together these used 44 vCPU-minutes.", "Of these, the runs added for a study of the band edges with spin–orbit coupling (methods run: r²SCAN+SOC) used 20 vCPU-minutes.", "A calculation may also rest on runs that weren't added for it."]}}